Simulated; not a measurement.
{"formula": "YCrSbO6", "space_group": "P-31c", "property": "magnetocrystalline anisotropy and orbital moments", "method": {"name": "r²SCAN with spin–orbit coupling, by second variation with a local stand-in for r²SCAN's exchange–correlation kernel in the spins' response", "program": "dft", "known_error": "On insulators with first-row d³ or high-spin d⁵ ions in our tests, it missed the measured anisotropy by up to 0.35 meV per magnetic atom."}, "notes": ["The finest k-mesh has 2,048 points, with 126 empty bands and a smearing of 0.1 eV.", "The remaining notes are on the crystal's structure and ground state.", "r²SCAN+U can choose the wrong magnetic order, or give one to a crystal that really has none."], "caution": "Some of these results are doubtful; see the notes after them.", "structure": {"cell": {"a": 5.112, "c": 9.709}, "sites": [["Y", "2b", 0, 0, 0], ["Cr", "2c", "1/3", "2/3", 0.25], ["Sb", "2d", "2/3", "1/3", 0.25], ["O", "12i", 0.0093, 0.3649, 0.1408]], "relaxed_in": "r²SCAN+U (U = 1 eV on Cr)", "starting_structure": "a calculated one from the Alexandria database"}, "values": {"anisotropy_constant_MJ_per_m3": null}, "ground_state": {"method": "r²SCAN+U", "program": "dft", "energy_above_hull_meV_per_atom": 51, "magnetic_order": "ferromagnetic"}, "notes_on_the_results": {"notes": ["None of the figures below is given as a value, since r²SCAN loses the gap that the crystal has in its ground state.", "Spin–orbit coupling is added to the collinear state by second variation. In r²SCAN the spin moments within atomic spheres are Cr 1.73 μB. This calculation leaves out the U, so its moments and gap differ from the ground state's. The net spin moment gives μ₀M = 0.21 T.", "The spins come out lying in the plane at right angles to c. Along c they cost 0.229 meV per magnetic atom more, so K = −0.334 MJ/m³, to within about 0.014 from the k-points and their smearing.", "Orbital moments within atomic spheres, in second variation, with the spins along c and then along [1 −1 0], and positive where parallel to the atom's spin: Cr −0.023 and −0.046 μB.", "The remaining notes are on the crystal's structure and ground state.", "In our tests on oxides of tetravalent or pentavalent Cr, so narrow a gap in r²SCAN with a U was typically a quarter of HSE06's. So it may be several times too narrow, though the only one that we could set against measurement was too wide."]}, "run_times": {"this_property": ["r²SCAN single point with force-theorem magnetic anisotropy (18 atoms, 75 k-points, spin-polarised): 68 s on 4 vCPUs (AMD EPYC).", "r²SCAN single point with force-theorem magnetic anisotropy, 2 runs (18 atoms, 256 k-points, spin-polarised): 44 s and 2.7 min (2,048-point k-mesh for the non-self-consistent bands) on 16 vCPUs (AMD EPYC).", "pymatgen, Ewald sums of magnetic dipoles: 1 s on 4 vCPUs (AMD EPYC).", "Together these used 60 vCPU-minutes."]}}